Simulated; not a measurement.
{"formula": "Li3Rh2US6", "space_group": "C2/m", "property": "relaxed structure and formation energy", "method": {"name": "r²SCAN", "program": "dft", "known_error": "On compounds of Pa to Cm in our tests, with or without rVV10, it missed over 50 measured formation enthalpies by 0.07 to 0.08 eV per atom and 147 volumes by 2.2% on average. Its competing phases and elements may have used any of our builds. Put on one zero, their energies agreed within 0.13 meV per atom in nine of ten, but about one magnetic run in fifty ended in another state."}, "notes": ["A learned potential took the relaxation's first steps, and DFT finished it. No distortion of lower symmetry was looked for, except any that an order of spins or orbitals brings, so the crystal may be unstable against one.", "The values with spin–orbit coupling rest on a further run, with no atom moved and the spins started along c. All the others leave it out. With Pa to Cm we haven't tested the coupling's effect on the formation energy against measurement, and it can differ much between functionals and between programs.", "The hull is built from a list of measured and predicted phases of these elements, in the same method. Most of those were relaxed by a learned potential and then loosely by DFT, which in a few left the potential's cell as it was.", "In our tests the cohesive energies of 22 transition metals missed by 0.4 eV per atom on average, and a compound carries its elements' errors in proportion.", "In our tests the cohesive energies of Th to Cm missed by up to 1 eV per atom.", "A label such as Li1 counts that element's sites, in the structure's order.", "The formation energy is relative to bcc Li, fcc Rh, α-U and orthorhombic S₈.", "Our list of phases has no other structure of this formula, so none was compared.", "A partly filled 5f shell has several states in r²SCAN, and a calculation can end in one that is up to 0.1 eV per atom above the lowest, with another gap and another ranking of the magnetic orders.", "The moments on uranium are the spins alone, without the orbital moment, which opposes the spin and is usually as large or larger. The real moments on uranium, and their order, may be quite different, or they may vanish.", "Uranium has no stable isotope, so this crystal is radioactive.", "Its gap is called direct or indirect in the zone of the magnetic cell, which is twice as large as the crystal's primitive cell and folds its bands. r²SCAN puts the filled 5f levels of uranium too high and the empty ones too low, so the real gap may be much wider than r²SCAN's.", "r²SCAN can choose the wrong magnetic order, or give one to a crystal that really has none."], "values": {"formation_energy_eV_per_atom": -1.233, "energy_above_hull_meV_per_atom": 33, "cohesive_energy_eV_per_atom": 4.47, "band_gap_eV": 0.06, "gap_is_direct": false, "least_direct_gap_eV": 0.16, "density_g_per_cm3": 5.33, "volume_Å3_per_atom": 17.05, "magnetic_order": "antiferromagnetic", "kind_of_order_is_decided_in_this_method": true, "net_moment_μB_per_formula_unit": 0.0, "formation_energy_with_spin_orbit_eV_per_atom": -1.231, "band_gap_with_spin_orbit_eV": 0.0, "dimensions_of_bonding": 3, "is_polar": false, "nearest_neighbours_Å": {"Rh–S": 2.43, "Li–S": 2.47, "U–S": 2.69}, "neighbours": {"Li1": "6 S (2 at 2.47 and 4 at 2.73 Å) [LiS₆ octahedron, uneven bonds, angles 81 to 99°]", "Li2": "6 S (2 at 2.49, 2 at 2.72 and 2 at 2.73 Å) [LiS₆ octahedron, angles 81 to 100°]", "Rh": "6 S (4 at 2.43 and 2 at 2.45 Å) [RhS₆ octahedron, angles 86 to 98°]", "U": "6 S at 2.69 Å [US₆ octahedron, angles 86 to 94°]", "S1": "2 Rh at 2.45 Å, 3 Li (1 at 2.47 and 2 at 2.72 Å) and 1 U at 2.69 Å", "S2": "2 Rh at 2.43 Å, 3 Li (1 at 2.49 and 2 at 2.73 Å) and 1 U at 2.69 Å"}, "shortest_distances_of_other_pairs_Å": {"Li–Li": 3.55, "Rh–U": 3.56, "Rh–Rh": 3.56, "Li–U": 3.71, "Li–Rh": 3.72}, "lowest_mixture_of_other_formulas": [{"formula": "Li2US3", "space_group": "C2/m", "share_of_atoms": 0.5, "formation_energy_eV_per_atom": -1.695, "structure_is_from": "the Materials Project"}, {"formula": "LiRhS2", "space_group": "P-3m1", "share_of_atoms": 0.333, "formation_energy_eV_per_atom": -0.97, "structure_is_by_analogy": true}, {"formula": "Rh17S15", "space_group": "Pm-3m", "share_of_atoms": 0.116, "formation_energy_eV_per_atom": -0.553, "structure_is_from": "the Materials Project"}, {"formula": "Rh3S4", "space_group": "C2/m", "share_of_atoms": 0.051, "formation_energy_eV_per_atom": -0.619, "structure_is_from": "the Materials Project"}], "energy_above_that_mixture_meV_per_atom": 33}, "structure": {"cell": {"a": 6.181, "b": 10.688, "c": 6.524, "beta": 108.25}, "sites": [["Li", "2a", 0, 0, 0], ["Li", "4g", 0, 0.334, 0], ["Rh", "4h", 0, 0.1671, 0.5], ["U", "2d", 0, 0.5, 0.5], ["S", "4i", 0.2112, 0, 0.7344], ["S", "8j", 0.2392, 0.1838, 0.2676]], "relaxed_in": "r²SCAN", "before_relaxation": {"source": "a calculated one from the Alexandria database", "space_group": "C2/m", "cell": {"a": 6.147, "b": 10.623, "c": 6.549, "beta": 108.07}, "sites": [["Li", "2a", 0, 0, 0], ["Li", "4g", 0, 0.3344, 0], ["Rh", "4h", 0, 0.1669, 0.5], ["U", "2d", 0, 0.5, 0.5], ["S", "4i", 0.2191, 0, 0.7359], ["S", "8j", 0.2427, 0.1795, 0.2658]]}}, "notes_on_the_results": {"notes": ["Through its 6 S, each Li shares edges with 6 Li, 4 Rh and 2 U, and corners with 4 Rh and 2 U. Through its 6 S, Rh shares edges with 6 Li, 3 Rh and 3 U, and corners with 6 Li. Through its 6 S, U shares edges with 6 Li and 6 Rh, and corners with 6 Li.", "With spin–orbit coupling any gap is at most 0.03 eV."]}, "run_times": {"relaxation_and_ground_state": ["The learned potential PET-OMat, first guess at the structure, which DFT may not use (12 atoms): 10 s on 4 vCPUs (AMD EPYC).", "r²SCAN single point, 2 runs (12 atoms): 25 s (48 k-points, spin-polarised) and 30 s (240 k-points, light settings) on 4 vCPUs (Intel Xeon).", "r²SCAN single point, 10 runs (spin-polarised): from 9 s to 39 s (both of those: 24 atoms, 120 k-points, light settings) on 16 vCPUs, summing to 3.4 min.", "r²SCAN relaxation, 3 runs (spin-polarised): from 47 s (12 atoms, 192 k-points, 6 steps) to 1.8 min (24 atoms, 48 k-points, 4 steps) on 16 vCPUs, summing to 3.8 min.", "r²SCAN single point with band energies, 4 runs (24 atoms, spin-polarised): from 30 s (90 k-points, bands at 14 k-points) to 1.7 min (224 k-points, bands at 201 k-points) on 16 vCPUs, summing to 4.2 min.", "r²SCAN+SOC single point with band energies (24 atoms, 90 k-points, bands at 14 k-points): 4.1 min on 16 vCPUs (Intel Xeon).", "Together these used 4.2 vCPU-hours."]}}